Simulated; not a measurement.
{"formula": "TmNiO3", "space_group": "P2_1/c", "property": "Bader charges", "method": {"name": "r²SCAN+U (U = 2.4 eV on Ni), with Bader's analysis of the density", "program": "our DFT code", "known_error": "In our tests on ten compounds of lanthanides with 4f in the core, our DFT code's charge on the lanthanide was 0.03 to 0.08 e higher than VASP's, and no other element's differed by more."}, "notes": ["Sites are numbered by element in the order of the structure's list, and are given only where an element's atoms differ by 0.05 e or more.", "A Bader charge is not an oxidation state: in a salt it's usually smaller, and in an alloy it also counts how the atoms share the space.", "Our own script averages the atoms' charges, and gives any maximum of the density on a bond between two like atoms of a non-metal or metalloid to those atoms.", "The remaining notes are on the crystal's structure and ground state.", "Tm is calculated as trivalent, with its 4f electrons held in the core, so their moment and levels are left out. Its PAW file is pslibrary's, regenerated with an added f projector that was set by agreement with VASP.", "Tm's empty 4f level may really lie below the conduction band, and narrow the gap.", "In our tests on oxides of divalent Mn or Ni, the gap in r²SCAN with a U was mostly too narrow, by up to 1.8 eV.", "r²SCAN+U can choose the wrong magnetic order, or give one to a crystal that really has none."], "structure": {"cell": {"a": 5.103, "b": 5.487, "c": 8.922, "beta": 124.69}, "sites": [["Tm", "4e", 0.2271, 0.0784, 0.7494], ["Ni", "2a", 0, 0, 0], ["Ni", "2d", 0.5, 0, 0.5], ["O", "4e", 0.144, 0.1872, 0.4468], ["O", "4e", 0.2611, 0.7031, 0.4432], ["O", "4e", 0.3673, 0.0357, 0.2565]], "relaxed_in": "r²SCAN+U (U = 2.4 eV on Ni)", "starting_structure": "a measured one from the Crystallography Open Database"}, "values": {"mean_charges_e": {"Tm": 2.22, "Ni": 1.43, "O": -1.22}, "charges_of_unlike_sites_e": {"Ni1": 1.36, "Ni2": 1.5}, "mean_basin_volumes_Å3": {"Tm": 11.5, "Ni": 7.3, "O": 10.8}}, "ground_state": {"method": "r²SCAN+U", "program": "our DFT code", "energy_above_hull_meV_per_atom": 0, "magnetic_order_without_4f_moments": "ferromagnetic"}, "run_times": {"this_property": ["Our DFT code, r²SCAN+U single point with Bader charges (20 atoms, 192 k-points, spin-polarised): 57 s on 16 vCPUs (AMD EPYC)."]}}